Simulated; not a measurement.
{"formula": "Ca2SnBi5", "space_group": "Cmmm", "property": "orbital make-up of the electronic states", "method": {"name": "r²SCAN+rVV10, with Löwdin's projections of the states", "program": "our DFT code", "known_error": "In our tests on 61 crystals, our DFT code and VASP agreed within 0.05 eV on a centre and 1 point on a share nine times in ten, but another choice of orbitals often changes a share by 10 to 60% of itself, and typically moves a centre by 0.1 eV, or by 0.3 for an early metal's d and 0.7 for a metal's p."}, "notes": ["Our DFT code projects the states on free atoms' orbitals, made orthogonal by Löwdin's method, and our own script averages over energy, so counts and shares are approximate.", "A shell's centre is the mean energy of the middle 80% of its filled states, over all its element's atoms, and its marks are the means around their 10% and 90% points. Its count includes its share of the bonds, so a formally empty shell has one too.", "Energies are from the Fermi level, and states are counted down to −17 eV. A shell may have gaps between its marks, so its centre is a mean and needn't be a level. Weight in a distant band can pull a mark far out, and the centre too.", "Densities of states are of both spins, and are converged to about 5%, except beside narrow peaks and in dips. Those at the Fermi level are averaged over about 0.1 eV, so beside a steep edge they take in its tail.", "The rest of the states lies in shells that aren't named, such as most elements' outer s, or in no orbital, as between the atoms. Most metals' empty p shells aren't projected on, so their neighbours' counts and shares take in part of that weight.", "The empty d shell of Ca is projected on for the shares, and not for the counts.", "The d shell of Ca is wide enough to take in part of the neighbours' states, so its weight at the Fermi level can be too high.", "These states are calculated without spin–orbit coupling, which would split Bi 6p and Sn 5p."], "structure": {"cell": {"a": 9.89, "b": 9.683, "c": 4.942}, "sites": [["Ca", "4g", 0.245, 0, 0], ["Sn", "2c", 0.5, 0, 0.5], ["Bi", "2d", 0, 0, 0.5], ["Bi", "4f", 0.25, 0.25, 0.5], ["Bi", "4i", 0, 0.2586, 0]], "relaxed_in": "r²SCAN+rVV10", "starting_structure": "a calculated one from the Alexandria database"}, "values": {"filled_shells": {"Sn 5s": {"electrons_per_atom": 1.8, "centre_eV": -6.74, "lower_mark_eV": -8.6, "upper_mark_eV": -1.8}, "Sn 5p": {"electrons_per_atom": 2.7, "centre_eV": -2.6, "lower_mark_eV": null, "upper_mark_eV": -0.4}, "Bi 6s": {"electrons_per_atom": 1.9, "centre_eV": -10.91, "lower_mark_eV": -12.5, "upper_mark_eV": -6.1}, "Bi 6p": {"electrons_per_atom": 3.5, "centre_eV": -2.71, "lower_mark_eV": -6.0, "upper_mark_eV": -0.6}}, "states_at_the_fermi_level_per_eV_per_atom": 0.51, "mean_states_per_eV_per_atom_in_ranges_from_the_fermi_level": {"−1.5 to 0 eV": 0.49, "−0.3 to 0 eV": 0.6, "0 to 0.3 eV": 0.43, "0 to 1.5 eV": 0.45}, "shares_at_the_fermi_level_percent": {"Bi 6p": 62, "Ca 3d": 13, "Sn 5p": 12, "Bi 6s": 5, "Sn 5s": 3, "the rest": 5}, "states_at_the_fermi_level_per_eV_per_atom_of_its_element": {"Ca 3d": 0.27, "Sn 5s": 0.11, "Sn 5p": 0.49, "Bi 6s": 0.044, "Bi 6p": 0.51}}, "ground_state": {"method": "r²SCAN+rVV10", "program": "our DFT code", "energy_above_hull_meV_per_atom": 70, "magnetic_order": "none"}, "notes_on_the_results": {"notes": ["Part of Sn 5p lies far down, among the s bands, which pull its lower mark down to −7.7 eV, so that isn't given as a value.", "Within 1.5 eV of the Fermi level the density of states, per eV and atom and averaged over about 0.1 eV, is highest (0.66) at −0.85 eV. Within 1.5 eV of the Fermi level it is lowest (0.22) at −1.25 eV."]}, "run_times": {"this_property": ["Our DFT code, r²SCAN+rVV10 single point with density of states, 2 runs (8 atoms, 175 k-points, 1,300-point k-mesh for the density of states): 22 to 24 s each on 16 vCPUs (AMD EPYC).", "Of these, the runs added for the analysis of the shells (methods run: r²SCAN+rVV10) used 6.4 vCPU-minutes.", "Of these, the runs added for the analysis of the Fermi level (methods run: r²SCAN+rVV10) used 5.9 vCPU-minutes.", "A calculation may also rest on runs that weren't added for it."]}}